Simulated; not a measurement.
{"step": "OH* → H* + O*", "face": "IrAl(110)", "about": "Part of a network of reactions for the thermal atomic layer deposition of IrAl on itself. The slab was cut from the crystal at rev-vdW-DF2's lattice (a = 3.006 Å), and is 6.5 Å thick, with its lowest 50% of atoms held and Al and Ir outermost. In rev-vdW-DF2 it had the lowest surface energy, by only 1 to 3%, of 8 endings of 5 low-index faces that aren't polar, each in its smallest cell, at chemical potentials midway between those of the film's equilibria with its two neighbouring solids. In rev-vdW-DF2's tests of this slab with Cl, CO and an adatom, a finer k-mesh than the energies' moved an energy of adsorption by up to 0.04 eV (2.2%), a wider cell (where the site was the same) by 0.02 eV (1.0%), and more held layers by 0.08 eV (4.1%), where the percentages are of those energies' mean size.", "method": "Plane-wave PAW DFT in our DFT code. rev-vdW-DF2 made the structures and vibrations, from starts that learned potentials proposed, and r²SCAN+rVV10, optB88-vdW and RPBE are single points on those structures. optB88-vdW is close kin to rev-vdW-DF2, so their agreement shows little, and RPBE has no dispersion, so it binds large fragments too weakly. A star marks what is adsorbed. Each fragment is alone in its cell on a clean face, where a film that grows is crowded and rough. Energies are electronic, with no zero-point energy unless they say so. The slab is Al32Ir32, with its lowest 32 atoms held, in a cell of 1.02 nm² by 22.5 Å, with a dipole correction. Its k-mesh is 2×2 shifted for structures and 3×3 for energies, which are extrapolated from a Gaussian smearing of 0.2 eV. Each energy had a search for lower electronic states. rev-vdW-DF2's also tested for a magnet, and the other methods have spin only where it found one. Wavenumbers are with the slab held still, so by the reduced mass the stretch of a bond to one of its atoms is too low, by up to about half where that atom is much the lighter. Reactants and products are each at their lowest found, and apart, from runs that aren't among those timed here. Atoms count as bonded within 1.22 times the sum of their covalent radii plus 0.1 Å, and hollows of different stacking aren't told apart.", "search": "The learned potential PET-MAD began 18 scans and 40 guesses with the bonds half made, and refined the lowest, which it also tried at 24 other places. Another learned potential climbed from 32 copies of the lowest tops. DFT tried 3 of the lowest paths, and a lower one may exist. Moves between sites and conformers are taken to be faster than the step. One calculator jumped between all these structures, which is the likely cause of any warning on its trajectory's energy.", "known_errors": ["Against 15 barriers of small molecules on Ru, Rh, Ir and NiAl, derived from measurements (three are those of functionals that match molecular beams, one of them RPBE), the mean absolute error was 0.41 eV (46% of the mean size) in rev-vdW-DF2, 0.50 (55%) in r²SCAN+rVV10, 0.35 (39%) in optB88-vdW and 0.16 (18%) in RPBE. On average rev-vdW-DF2 put the 7 from the gas 0.56 eV (77%) too low, the 5 splittings on the surface 0.29 eV (31%) too low and the 3 recombinations 0.28 eV (22%) too high. In rev-vdW-DF2, 29 differences between them of over 0.2 eV (0.87 on average) were 58% off, and 86% had the right sign. So rev-vdW-DF2 missed our pass mark (0.2 eV and 25%, with differences under 50% off and 85% right in sign). RPBE met it. Trends between faces are barely tested. No measured case had a halogen, a precursor or a large ligand, or was on Mo or a silicide.", "A random 162 steps were searched again on PET-MAD alone, about three times as hard and from another seed. In rev-vdW-DF2 its top was over 0.1 eV lower (about 14% of a typical barrier) in 24, and that much higher in 11. Only 10 of the lower ones were converged saddles that lead to the products, and those were at most 0.5 eV lower.", "As a test of the program alone, VASP made r²SCAN+rVV10 single points on the same structures for 1099 steps of smaller fragments without spin. Its barriers differed from our DFT code's by a mean 0.004 eV (0.6% of their mean size), and by at most 0.03."], "outcome": "The top is a saddle that was converged on DFT's forces, with a negative curvature along its mode. DFT relaxations from its two sides gave the structures before and after it. Those could stop at 0.05 eV/Å, so either may be a shelf and no true minimum.", "top_above_the_reactants_eV": {"rev-vdW-DF2": 0.85, "r²SCAN+rVV10": 0.96, "optB88-vdW": 0.86, "RPBE": 0.9, "range": "0.11 eV, 12% of their mean size (0.11 eV without RPBE)"}, "reaction_energy_eV": {"rev-vdW-DF2": -0.4, "r²SCAN+rVV10": -0.42, "optB88-vdW": -0.44, "RPBE": -0.36, "range": "0.08 eV, 20% of their mean size (0.04 eV without RPBE)", "signs": "agree"}, "rates": {"about": "By transition-state theory, at kT/h over the highest in free energy of the top and the two sides, with no tunnelling, diffusion or count of equivalent paths. Where two fragments meet, a constant is per site, and is to be multiplied by both coverages. The adsorbate's atoms vibrate harmonically on a rigid slab, with imaginary modes and those under 50 cm⁻¹ raised to that, which understates the entropy of what is loosely bound.", "°C": [200, 300, 400], "forward": {"rev-vdW-DF2_zero_point_change_to_the_top_eV": -0.14, "rev-vdW-DF2_prefactor_over_the_top_at_300_°C_per_s": "5.0e+12", "log10_rate_constant_per_s": {"rev-vdW-DF2": [5.2, 6.5, 7.4], "r²SCAN+rVV10": [3.9, 5.5, 6.6], "optB88-vdW": [5.0, 6.4, 7.4], "RPBE": [4.6, 6.1, 7.1], "range": [1.3, 1.0, 0.8], "range_without_RPBE": [1.3, 1.0, 0.8]}}, "backward": {"rev-vdW-DF2_zero_point_change_to_the_top_eV": -0.03, "rev-vdW-DF2_prefactor_over_the_top_at_300_°C_per_s": "3.7e+12", "log10_rate_constant_per_s": {"rev-vdW-DF2": [-0.4, 1.8, 3.4], "r²SCAN+rVV10": [-1.9, 0.7, 2.5], "optB88-vdW": [-1.0, 1.4, 3.1], "RPBE": [-0.5, 1.8, 3.4], "range": [1.5, 1.1, 0.9], "range_without_RPBE": [1.5, 1.1, 0.9]}}}, "in_rev-vdW-DF2": {"apart": {"OH*": "O to 2 Al and 1 Ir", "H*": "H to 1 Ir", "O*": "O to 2 Al and 1 Ir"}, "along_the_path": {"before": {"eV_against_the_top_on_the_structures_mesh": -0.86, "parting_O1–H2_Å": 0.98, "bonded": "O to 2 Al and 1 Ir"}, "top": {"eV_against_the_top_on_the_structures_mesh": 0.0, "parting_O1–H2_Å": 1.4, "bonded": "O to 2 Al and 1 Ir; H to 1 Ir"}, "after": {"eV_against_the_top_on_the_structures_mesh": -1.08, "parting_O1–H2_Å": 2.77, "bonded": "O to 2 Al and 1 Ir; H to 1 Ir"}}, "at_the_top": {"bonds_to_the_slab_Å": {"O1–Al(s)": [1.9, 1.9], "O1–Ir(s)": [2.29], "H2–Ir(s)": [1.71]}, "bader_charge_e": -1.1, "bader_charges_e": {"O1": -1.31, "H2": 0.21}, "work_function_eV": {"clean": 5.22, "with_it": 5.15}, "d_band_centre_of_the_bonded_atoms_when_clean_eV": -1.69, "largest_move_of_a_slab_atom_Å": 0.15, "wavenumbers_cm-1": "1244i 263 367 431 559 1696", "structure_Å": "O1 0.00 0.00 1.16; H2 -1.13 0.80 1.39; Al(s) 1.28 0.91 0.08; Al(s) -0.43 -1.51 0.08; Ir(s) -1.46 1.03 -0.28"}}, "run_times": ["a search for a fragment's poses with the learned potential PET-MAD (66 atoms): 61 s on 16 vCPUs (AMD EPYC).", "a search for a step's saddles with the learned potential PET-MAD (66 atoms): 385 s on 16 vCPUs (AMD EPYC).", "rev-vdW-DF2 search for a saddle and its ends in our DFT code, with the learned potential PET-MAD choosing the steps, 2 runs (66 atoms): 300 to 909 s each on 16 vCPUs (AMD EPYC, Intel Xeon).", "rev-vdW-DF2 relaxation of a slab in our DFT code (64 atoms): 18 s on 16 vCPUs (AMD EPYC).", "rev-vdW-DF2 single point on a slab in our DFT code, with a search for lower electronic states, 3 runs (64 to 66 atoms): 18 to 173 s each on 16 vCPUs (AMD EPYC).", "r²SCAN+rVV10 single point on a slab in our DFT code, with a search for lower electronic states, 2 runs (64 to 66 atoms): 67 to 95 s each on 16 vCPUs (AMD EPYC).", "optB88-vdW single point on a slab in our DFT code, with a search for lower electronic states, 2 runs (64 to 66 atoms): 24 to 34 s each on 16 vCPUs (AMD EPYC).", "RPBE single point on a slab in our DFT code, with a search for lower electronic states, 2 runs (64 to 66 atoms): 18 to 23 s each on 16 vCPUs (AMD EPYC).", "searches for saddles and their ends with a learned potential, and not DFT (66 atoms): 13 s on one shared H100.", "rev-vdW-DF2 force constants of an adsorbate by finite differences in our DFT code (66 atoms): 113 s on 16 vCPUs (AMD EPYC)."]}